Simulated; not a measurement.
{"formula": "Co2Ni3Rh", "space_group": "C2/m", "property": "electric field gradients and quadrupole couplings", "method": {"name": "r²SCAN", "program": "our DFT code", "known_error": "In our tests on 74 crystals, none a known magnet or with a U, 83 quadrupole couplings lay typically 10% from the measured ones, but small ones can be far off, and in four salts with nearly degenerate d orbitals Fe's Mössbauer splittings were mostly 1.6 to 3 times too large."}, "notes": ["The gradients are for atoms at rest. Vzz is the tensor's principal value of largest size. A coupling is the size of eQVzz/h, for the isotope's tabulated quadrupole moment Q (Stone, IAEA, INDC(NDS)-0833, 2021). A site's number counts its element's sites in the structure's order.", "The gradients are those of the magnetic state, whose order, uneven filling of the orbitals or slight distortion can give a site a gradient or an asymmetry that the structure's symmetry forbids. Where it makes a site's atoms differ, the largest is given. An NQR line leaves out the hyperfine field of that order, which would split it.", "The remaining notes are on the crystal's structure and ground state.", "r²SCAN puts the magnetic metals Cr, Fe and Co too low in energy beside many of their compounds, so one that has been made can seem unstable, most of all where that element is among its competing phases.", "r²SCAN can give a metal moments that are too large, or that the real one lacks, and can choose the wrong order."], "caution": "Some of these results are doubtful; see the notes after them.", "structure": {"cell": {"a": 15.323, "b": 2.556, "c": 8.177, "beta": 122.35}, "sites": [["Co", "4i", 0.0618, 0, 0.1942], ["Co", "4i", 0.2726, 0, 0.6438], ["Ni", "4i", 0.0552, 0, 0.6754], ["Ni", "4i", 0.2805, 0, 0.1594], ["Ni", "4i", 0.3902, 0, 0.5158], ["Rh", "4i", 0.3909, 0, 0.0134]], "relaxed_in": "r²SCAN", "starting_structure": "a calculated one from the Alexandria database"}, "values": {"sites": {"Co1": {"Vzz_1e21_V_per_m2": 2.26, "asymmetry": 0.58, "Vzz_axis": "at 32° to its shortest bond (to Ni)", "isotope": "59Co", "quadrupole_coupling_size_MHz": 23.0, "highest_NQR_line_MHz": 4.74}, "Co2": {"Vzz_1e21_V_per_m2": 3.0, "asymmetry": 0.3, "Vzz_axis": "along a", "isotope": "59Co", "quadrupole_coupling_size_MHz": 30.5, "highest_NQR_line_MHz": 6.47}, "Ni1": {"Vzz_1e21_V_per_m2": 0.25, "asymmetry": 0.37, "isotope": "61Ni", "quadrupole_coupling_size_MHz": 0.997, "highest_NQR_line_MHz": 0.51}, "Ni2": {"Vzz_1e21_V_per_m2": -0.95, "asymmetry": 0.9, "isotope": "61Ni", "quadrupole_coupling_size_MHz": 3.72, "highest_NQR_line_MHz": 2.1}, "Ni3": {"Vzz_1e21_V_per_m2": -1.25, "asymmetry": 0.11, "isotope": "61Ni", "quadrupole_coupling_size_MHz": 4.89, "highest_NQR_line_MHz": 2.45}, "Rh": {"Vzz_1e21_V_per_m2": -1.13, "asymmetry": 0.75}}}, "ground_state": {"method": "r²SCAN", "program": "our DFT code", "energy_above_hull_meV_per_atom": 40, "magnetic_order": "ferromagnetic"}, "notes_on_the_results": {"notes": ["By Löwdin's projections, Co1's d orbitals hold 7.69 electrons, and dxy + dx²−y² − (dxz + dyz)/2 − dz² is +0.07, with z along the axis of Vzz; Co2's d orbitals hold 7.72 electrons, and dxy + dx²−y² − (dxz + dyz)/2 − dz² is +0.10, with z along the axis of Vzz. These counts move charge from anions to cations, so they compare only between sites with like neighbours, and to about 0.03 electron. A positive imbalance makes Vzz more positive, but uneven p orbitals, which aren't counted, often outweigh it.", "The gradient at Ni1, Ni2 and Ni3 is less sure than the known error says. In our repeats of gradients over 0.3 × 10²¹ V/m² that passed our other checks, our DFT code's and VASP's sizes differed by over a quarter at 17 of 48 sites of Ni and 12 of 44 of Ir, against 4% of all others.", "At Ni1, Ni2, Ni3 and Rh, a coarser mesh of k-points may change the gradient by up to a quarter, or by 0.04 × 10²¹ V/m² where it is small.", "Where the asymmetry is near 1, Vzz's sign and axis say little.", "The remaining notes are on the crystal's structure and ground state.", "The ground state leaves out spin–orbit coupling, which is strong on Rh, and can change or remove the moments, and with them the order and any gap."]}, "run_times": {"this_property": ["Our DFT code, r²SCAN single point with electric field gradients, 2 runs (12 atoms, spin-polarised): 1.7 min (640 k-points) and 1.9 min (1,600 k-points) on 16 vCPUs.", "Our DFT code, r²SCAN single point (12 atoms, 640 k-points, spin-polarised): 2.1 min on 16 vCPUs (Intel Xeon).", "Together these used 91 vCPU-minutes."]}}